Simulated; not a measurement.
{"formula": "K2NaCrF6", "space_group": "Fm-3m", "property": "effective masses", "method": {"name": "r²SCAN+U without spin–orbit coupling or phonons, as the bare bands' conductivity masses, averaged over each edge's carriers at 300 K", "program": "The DFT code and BoltzTraP2 26.3.1"}, "notes": ["The distance to the next band is the least at one k-point, among the states within 0.1 eV of the edge.", "A density-of-states mass is that of one band with both spins which would hold as many carriers.", "The moments are held in their order, which a real crystal may have lost at 300 K. Another order, even of nearly the same energy, can halve or double a heavy mass.", "These masses can depend strongly on the U, and with the same U two codes differed by a quarter in one of our tests. Real carriers in such a crystal may hop as small polarons, which are left out.", "The remaining notes are on the crystal's structure and ground state.", "In our tests on five chlorides and bromides, the gap in r²SCAN with a U was up to 1.5 eV too narrow. We have tested no fluoride, whose gap may be several eV too narrow.", "r²SCAN+U can choose the wrong magnetic order, or give one to a crystal that really has none."], "caution": "Some of these results are doubtful; see the notes after them.", "values": {"electron_mass_mₑ": 3.6, "electron_density_of_states_mass_mₑ": 4.1, "effective_density_of_conduction_states_at_300_K_per_cm3": 2.1e+20, "conduction_bottom_at": "X", "distance_to_the_next_conduction_band_of_its_spin_eV": 0.19, "distance_to_the_conduction_bottom_of_the_other_spin_eV": 0.85, "hole_mass_mₑ": 13, "hole_density_of_states_mass_mₑ": 21, "effective_density_of_valence_states_at_300_K_per_cm3": 2.5e+21, "valence_top_at": "X", "distance_to_the_next_valence_band_of_its_spin_eV": 0.0, "distance_to_the_valence_top_of_the_other_spin_eV": 2.28}, "structure": {"cell": {"a": 8.239}, "sites": [["K", "8c", 0.25, 0.25, 0.25], ["Na", "4a", 0, 0, 0], ["Cr", "4b", 0.5, 0.5, 0.5], ["F", "24e", 0.2682, 0, 0]], "relaxed_in": "r²SCAN+U (U = 1 eV on Cr)", "starting_structure": "a measured one from the Crystallography Open Database"}, "ground_state": {"method": "r²SCAN+U", "program": "dft", "energy_above_hull_meV_per_atom": 0, "magnetic_order": "ferromagnetic", "kind_of_order_is_decided_in_this_method": false}, "notes_on_the_results": {"notes": ["Two bands of one spin meet at the valence top.", "The remaining notes are on the crystal's structure and ground state.", "The magnetic order is undecided, since the lowest states are too close to rank with confidence.", "The gap depends on the order: in r²SCAN+U and on the same k-points, another state, with opposed spins and no net moment, has a gap that is 0.07 eV wider."], "on_the_method": {"known_error": "We have no test on magnets or on bands as narrow as its electrons' and holes', whose masses depend strongly on the functional and the U, and whose real carriers often hop as small polarons."}}, "run_times": {"this_property": ["r²SCAN+U single point with band energies, 3 runs (10 atoms, 432 k-points, spin-polarised): from 8 s (bands at 1 k-point) to 11 s (bands at 20 k-points) on 4 vCPUs (AMD EPYC), summing to 29 s.", "r²SCAN+U single point with band energies, 3 runs (10 atoms, 432 k-points, spin-polarised): from 8 s (bands at 79 k-points) to 19 s (bands at 320 k-points) on 16 vCPUs (AMD EPYC), summing to 43 s.", "BoltzTraP2, band interpolation and Boltzmann transport (10 atoms, 5 bands, 95 irreducible k-points): 8 s on 4 vCPUs (AMD EPYC).", "Together these used 14 vCPU-minutes."]}}